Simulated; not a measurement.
{"title": "On MgCl₂(10-14), one Mg atom takes 2 OiPr in exchange for the surface's halide", "sort": "ligand exchange", "process": "A model of a step in thermal atomic layer etching. Materials and reagents are varied systematically, so this pair needn't be a known or workable etch.", "surface": "MgCl₂(10-14). The reacting atom is one of the top Mg atoms, chosen for its low coordination. It starts with 5 Cl as neighbours, of which no Cl is terminal.", "notation": "Each energy is that of its equation's right side less the left, so it's negative where energy is released. What isn't in square brackets is a gas. OiPr is isopropoxide.", "series": [{"series": "On chlorides, heavier halides and chlorinated surfaces, a metal atom takes 2 OiPr in exchange for the surface's halide", "what_changes": "the surface", "here": "MgCl₂(10-14)"}, {"series": "On the (10-14) face of a dichloride of the CdCl₂ type, a metal atom takes 2 OiPr in exchange for the surface's halide", "what_changes": "the compound", "here": "MgCl₂"}, {"series": "On MgCl₂(10-14), one Mg atom takes 2 of an anionic ligand in exchange for the surface's halide", "what_changes": "the ligand", "here": "OiPr"}, {"series": "On MgCl₂(10-14), one Mg atom takes one OiPr after another", "what_changes": "their number", "here": 2}, {"series": "On chlorides, heavier halides and chlorinated surfaces, a metal atom takes as many OiPr as its valence", "what_changes": "the surface", "here": "MgCl₂(10-14)"}], "method": {"slab": "The slab was cut from the crystal, at r²SCAN+rVV10's lattice, as a stoichiometric and nonpolar one whose ending the learned potential PET-MAD chose. Both its sides were relaxed in r²SCAN+rVV10 before its lowest atoms were held. For this record DFT relaxed all but the 18 held atoms of the slab's 72 (Mg₂₄Cl₄₈), in a periodic cell of 13.03 by 13.03 Å at 113° (1.56 nm²) that is 27.5 Å high.", "dft": "Plane-wave PAW DFT in our DFT code, with a cutoff of 570 eV (around which the plane waves fade out), the Γ point alone, Gaussian smearing of 0.02 eV and a dipole correction. Each gas is one molecule in a box, at the same cutoff. Structures were converged on r²SCAN+rVV10's own forces, to 0.03 eV/Å unless a doubt says otherwise, by our optimiser, in which a learned potential only chooses the next point. Each energy is then a single point with a search for lower electronic states, magnetic ones included. The values in HSE06-D3(BJ), rev-vdW-DF2, RPBE and ωB97M-V are such single points on r²SCAN+rVV10's structures, and not those methods' own minima or saddles. RPBE has no dispersion term, so can put a state that dispersion binds, as it does a large adsorbed molecule, far too high.", "search": "Each changed surface was searched with the potential PET-MAD-S 1.6, learned from r²SCAN without spin, with D3(BJ) added, in 144 to 528 relaxations from random starts, short hot dynamics, ligands placed anew and hops of anions. Only forms in which every ligand is whole and bonded to the reacting atom, and no other metal atom has moved by over 1.6 Å, were counted. Those counts include a deeper search, from new starts and with more moves of anions, for the surface with 2 OiPr on its Mg atom and 2 Cl fewer and the surface without its Mg atom and 2 Cl. The vacancy was also searched without the limit on moves, which gained 0.1 eV at most. Molecules' shapes and spins were searched with the learned potential OrbMol-v2. DFT relaxed the lowest one or few of each, and its own lowest is given. A lower form may exist.", "crystal": "The bulk crystal is MgCl₂ in the space group R-3m, relaxed in r²SCAN+rVV10, with a 7×7×7 mesh of k-points."}, "known_errors": ["This sort missed our check against the temperatures at which chlorosilanes and TiCl₄ begin to etch fluoride powders, which tests only an order. Over 17 cases, the energy of an atom's whole removal from one flat face in r²SCAN+rVV10 put 28 of 38 like pairs (74%) in the measured order, where the mark was 75% and chance gives 50%. Those cases rest on seven slabs, and no other ligand or sort of surface was tested.", "A search with twice the effort and another seed led DFT to a form of one of the changed surfaces over 0.1 eV lower in 11 of 46 repeated cases (by up to 1.33 eV). Those repeats were made without any deeper search. On halides, slabs with 1.5 to 2.1 times the atoms changed 12 cases' energies by 0.076 eV on average (2.1% of their mean size), and by at most 0.22. VASP, on the same structures and where it found the same total moments, changed 26 cases' energies by 0.035 eV on average (1.3% of their mean size), and by at most 0.18. A finer k-mesh changed 24 cases' energies by 0.007 eV on average (0.2% of their mean size), and by at most 0.08.", "With two or more ligands on the atom, one search alone can miss a far lower form. ", "Molecules and crystals passed our check of the changes between like cases, against measured or tabulated enthalpies, which include the vibrations that these energies lack. r²SCAN+rVV10's mean errors, with their shares of the enthalpies' mean size, were 0.17 eV (5%) for 19 sublimations of halides, 0.10 eV (9%) for 13 gaseous dimers and adducts, 0.31 eV (33%) for 9 gas reactions that each exchange two to four F for Cl (half of it from InF₃ alone) and 0.33 eV (35%) for 4 reactions that form gaseous acetylacetonates. In the first two groups its values mostly lie above the enthalpies. On r²SCAN+rVV10's structures the four shares were 4, 8, 50 and 52% in HSE06-D3(BJ); 11, 10, 39 and 46% in rev-vdW-DF2; 43, 42, 41 and 53% in RPBE; 4, 5, 35 and 24% in ωB97M-V.", "Energies are electronic ones, extrapolated to no smearing, with no zero-point, thermal or entropy terms and no spin–orbit coupling. They hold for this slab and coverage, and the slab's size wasn't varied for this case.", "These are differences between minima. No barrier was calculated, nor any decomposition of the ligands, and each gas is the one written molecule, though some would condense or form larger ones."], "values": [{"quantity": "energy to take up the last ligand from its acid", "definition": "[the surface with 1 OiPr on its Mg atom and 1 Cl fewer] + iPrOH → [the surface with 2 OiPr on its Mg atom and 2 Cl fewer] + HCl", "eV": {"r²SCAN+rVV10": 0.35, "HSE06-D3(BJ)": 0.38, "rev-vdW-DF2": 0.32, "RPBE": 0.81, "ωB97M-V": 0.3}, "agreement": "The 4 methods with dispersion agree on the sign, and span 0.08 eV, or 23% of r²SCAN+rVV10's value. RPBE, without dispersion, has the same sign as r²SCAN+rVV10."}, {"quantity": "energy for the atom to leave with its ligands", "definition": "[the surface with 2 OiPr on its Mg atom and 2 Cl fewer] → [the surface without its Mg atom and 2 Cl] + Mg(OiPr)₂", "eV": {"r²SCAN+rVV10": 4.44, "HSE06-D3(BJ)": 4.5, "rev-vdW-DF2": 4.03, "RPBE": 1.98, "ωB97M-V": 4.55}, "agreement": "The 4 methods with dispersion agree on the sign, and span 0.52 eV, or 12% of r²SCAN+rVV10's value. RPBE, without dispersion, has the same sign as r²SCAN+rVV10."}, {"quantity": "energy for the atom to leave as its plain halide", "definition": "[the starting surface] → [the surface without its Mg atom and 2 Cl] + MgCl₂", "eV": {"r²SCAN+rVV10": 3.39, "HSE06-D3(BJ)": 3.48, "rev-vdW-DF2": 3.07, "RPBE": 1.98, "ωB97M-V": 3.39}, "agreement": "The 4 methods with dispersion agree on the sign, and span 0.41 eV, or 12% of r²SCAN+rVV10's value. RPBE, without dispersion, has the same sign as r²SCAN+rVV10."}, {"quantity": "energy of the whole removal from this site", "definition": "[the starting surface] + 2 iPrOH → [the surface without its Mg atom and 2 Cl] + Mg(OiPr)₂ + 2 HCl", "eV": {"r²SCAN+rVV10": 5.13, "HSE06-D3(BJ)": 5.27, "rev-vdW-DF2": 4.67, "RPBE": 3.77, "ωB97M-V": 5.13}, "agreement": "The 4 methods with dispersion agree on the sign, and span 0.60 eV, or 12% of r²SCAN+rVV10's value. RPBE, without dispersion, has the same sign as r²SCAN+rVV10."}, {"quantity": "energy of the whole removal from the bulk crystal", "definition": "[one Mg atom's share of the bulk crystal] + 2 iPrOH → Mg(OiPr)₂ + 2 HCl", "eV": {"r²SCAN+rVV10": 4.45, "HSE06-D3(BJ)": 4.57, "rev-vdW-DF2": 4.02, "RPBE": 3.31, "ωB97M-V": 4.44}, "agreement": "The 4 methods with dispersion agree on the sign, and span 0.55 eV, or 12% of r²SCAN+rVV10's value. RPBE, without dispersion, has the same sign as r²SCAN+rVV10."}], "states": {"about": "All of these are r²SCAN+rVV10's, unless a key names another method. An atom's number is its place in the cell, and a bonded neighbour is any atom within about 1.3 times the sum of the covalent radii. A slab's gap and edges are those of the whole thin slab at its k-points, surface states and underside included, so they aren't the material's own. Where a molecule has no bound empty level, its LUMO is a state of its box. The dipole is the whole cell's, and is positive where its positive end is on top. Numbers differ from state to state. Positions are those of the reacting atom, its ligands and their bonded neighbours, or of the atoms around a vacancy, with the vacuum along +z.", "each": [{"state": "the starting surface", "formula": "Mg₂₄Cl₄₈", "bonded_neighbours_Å": {"Mg24": "Cl66 2.39, Cl61 2.39, Cl48 2.44, Cl58 2.56, Cl59 2.56"}, "bonds_that_tie_it_to_the_surface_Å": {"Mg24": [2.39, 2.39, 2.44, 2.56, 2.56]}, "bader_charges_e": {"Mg24": 1.74}, "gap_eV": {"r²SCAN+rVV10": 6.11, "HSE06-D3(BJ)": 6.69}, "band_edges_from_the_vacuum_eV": {"r²SCAN+rVV10": {"highest_filled": -7.84, "lowest_empty": -1.73}, "HSE06-D3(BJ)": {"highest_filled": -8.43, "lowest_empty": -1.74}}, "dipole_e_Å": 0.01, "positions_Å": "Mg24 9.83 1.74 13.87; Cl48 9.98 1.96 11.45; Cl58 9.31 4.24 13.98; Cl59 12.34 2.24 13.98; Cl61 10.53 -0.49 14.39; Cl66 7.51 1.51 14.39"}, {"state": "the surface with 1 OiPr on its Mg atom and 1 Cl fewer", "formula": "Mg₂₄C₃H₇OCl₄₇", "other_starts_relaxed_by_dft_lie_higher_by_eV": [0.06, 0.13, 0.2], "bonded_neighbours_Å": {"Mg24": "O72 2.15, Cl60 2.38, Cl48 2.41, Cl65 2.43, Cl58 2.72"}, "bonds_that_tie_it_to_the_surface_Å": {"Mg24": [2.38, 2.41, 2.43, 2.72]}, "ligands'_bonds_to_metal_atoms_Å": ["OiPr: O72–Mg15 2.15, O72–Mg20 2.10, O72–Mg24 2.15"], "rise_from_its_starting_place_Å": -0.08, "bader_charges_e": {"Mg24": 1.74, "O72": -1.41, "sum over the ligands": -0.89}, "gap_eV": {"r²SCAN+rVV10": 6.05, "HSE06-D3(BJ)": 6.65}, "dipole_e_Å": 0.33}, {"state": "the surface with 2 OiPr on its Mg atom and 2 Cl fewer", "formula": "Mg₂₄C₆H₁₄O₂Cl₄₆", "other_starts_relaxed_by_dft_lie_higher_by_eV": [0.0, 0.08, 0.13], "bonded_neighbours_Å": {"Mg24": "O71 1.94, O82 2.11, Cl64 2.42, Cl48 2.46, C85 2.67"}, "bonds_that_tie_it_to_the_surface_Å": {"Mg24": [2.42, 2.46]}, "ligands'_bonds_to_metal_atoms_Å": ["OiPr: O71–Mg15 1.96, O71–Mg24 1.94", "OiPr: O82–Mg15 2.15, O82–Mg20 2.06, O82–Mg24 2.11"], "rise_from_its_starting_place_Å": 0.05, "bader_charges_e": {"Mg24": 1.75, "O71": -1.42, "O82": -1.41, "sum over the ligands": -1.76}, "gap_eV": {"r²SCAN+rVV10": 5.28, "HSE06-D3(BJ)": 6.07}, "band_edges_from_the_vacuum_eV": {"r²SCAN+rVV10": {"highest_filled": -6.53, "lowest_empty": -1.25}, "HSE06-D3(BJ)": {"highest_filled": -7.31, "lowest_empty": -1.24}}, "dipole_e_Å": 0.47, "positions_Å": "Mg15 12.80 -0.14 13.89; Mg20 12.43 2.38 11.71; Mg24 10.15 1.36 13.92; Cl48 9.96 1.95 11.54; Cl64 7.79 1.63 14.42; O71 10.98 -0.26 14.61; C72 10.55 -1.30 15.50; C73 9.08 -1.13 15.87; C74 11.40 -1.28 16.76; H75 10.68 -2.26 14.99; H76 8.93 -0.20 16.43; H77 8.45 -1.10 14.98; H78 8.75 -1.96 16.49; H79 12.47 -1.37 16.53; H80 11.15 -2.13 17.40; H81 11.23 -0.36 17.33; O82 12.17 1.92 13.70; C83 12.42 2.84 14.81; C84 13.78 2.60 15.41; C85 11.36 2.69 15.89; H86 12.37 3.85 14.40; H87 13.83 1.61 15.88; H88 14.58 2.68 14.68; H89 13.97 3.33 16.20; H90 10.34 2.90 15.53; H91 11.52 3.44 16.66; H92 11.40 1.70 16.35"}, {"state": "iPrOH", "formula": "C₃H₈O", "bonded_neighbours_Å": {"H1": "O2 0.96"}, "bader_charges_e": {"H1": 0.55, "O2": -1.11}}, {"state": "HCl", "formula": "HCl", "bonded_neighbours_Å": {"H1": "Cl2 1.28"}, "bader_charges_e": {"H1": 0.29, "Cl2": -0.29}}, {"state": "the surface without its Mg atom and 2 Cl", "formula": "Mg₂₃Cl₄₆", "bonded_neighbours_Å": {"Cl46": "Mg20 2.39, Mg17 2.39", "Cl63": "Mg23 2.30, Mg17 2.50", "Cl57": "Mg15 2.29, Mg20 2.50", "Mg17": "Cl46 2.39, Cl63 2.50, Cl49 2.51, Cl56 2.58, Cl44 2.59, Cl32 2.61", "Mg23": "Cl63 2.30, Cl62 2.34, Cl56 2.39, Cl54 2.40", "Mg15": "Cl57 2.29, Cl59 2.34, Cl47 2.39, Cl58 2.40", "Cl56": "Mg23 2.39, Mg14 2.50, Mg17 2.58", "Mg14": "Cl44 2.46, Cl31 2.47, Cl40 2.47, Cl56 2.50, Cl41 2.53, Cl54 2.54"}, "gap_eV": {"r²SCAN+rVV10": 5.61, "HSE06-D3(BJ)": 6.21}, "dipole_e_Å": 0.23, "positions_Å": "Mg14 6.40 6.47 11.41; Mg15 13.34 -0.01 13.90; Mg17 9.42 4.27 11.63; Mg23 6.79 4.21 13.86; Cl46 9.98 1.95 11.47; Cl56 6.86 4.01 11.48; Cl57 12.39 2.07 14.11; Cl63 9.07 4.16 14.10"}, {"state": "Mg(OiPr)₂", "formula": "MgC₆H₁₄O₂", "bonded_neighbours_Å": {"Mg1": "O2 1.76, O13 1.76"}, "bader_charges_e": {"Mg1": 1.76, "O2": -1.46, "O13": -1.46}, "homo_lumo_gap_eV": {"r²SCAN+rVV10": 4.58, "HSE06-D3(BJ)": 5.29}, "positions_Å": "Mg1 10.47 9.49 9.03; O2 11.63 8.21 9.34; C3 12.65 7.31 9.64; C4 12.95 7.32 11.13; C5 13.89 7.64 8.82; H6 12.32 6.30 9.36; H7 12.05 7.08 11.70; H8 13.30 8.31 11.44; H9 13.72 6.59 11.39; H10 14.26 8.64 9.09; H11 13.66 7.63 7.76; H12 14.69 6.92 9.01; O13 9.31 10.78 8.72; C14 8.28 11.67 8.43; C15 7.11 11.45 9.39; C16 7.84 11.52 6.98; H17 8.65 12.70 8.57; H18 6.71 10.45 9.26; H19 7.44 11.57 10.42; H20 6.31 12.17 9.20; H21 8.68 11.67 6.31; H22 7.06 12.24 6.72; H23 7.44 10.51 6.81"}, {"state": "MgCl₂", "formula": "MgCl₂", "bonded_neighbours_Å": {"Mg1": "Cl3 2.17, Cl2 2.17"}, "bader_charges_e": {"Mg1": 1.7, "Cl3": -0.85}}]}, "run_times": ["r²SCAN+rVV10 relaxation in our DFT code, with the learned potential PET-MAD choosing the steps, 11 runs (69 to 92 atoms): 32 to 173 s each on 16 vCPUs (AMD EPYC, Intel Xeon).", "r²SCAN+rVV10 single point in our DFT code, with a search for lower electronic states, 11 runs (69 to 92 atoms): 41 to 141 s each on 16 vCPUs (AMD EPYC, Intel Xeon).", "search for low forms with the learned potential PET-MAD and D3(BJ), 7 runs (69 to 92 atoms): 631 to 1,548 s each on 16 vCPUs (AMD EPYC, Intel Xeon).", "search for low forms with the learned potential PET-MAD and D3(BJ) (72 atoms): 711 s on 32 vCPUs (AMD EPYC).", "rev-vdW-DF2 single point in our DFT code, with a search for lower electronic states, 5 runs (69 to 92 atoms): 30 to 191 s each on 16 vCPUs (AMD EPYC, Intel Xeon).", "RPBE single point in our DFT code, with a search for lower electronic states, 5 runs (69 to 92 atoms): 20 to 65 s each on 16 vCPUs (AMD EPYC, AMD EPYC 9755, Intel Xeon).", "HSE06-D3(BJ) single point in our DFT code, with a search for lower electronic states, 3 runs (69 to 72 atoms): 12 to 16 s each on one H200.", "ωB97M-V single point in our DFT code, with a search for lower electronic states, 3 runs (69 to 72 atoms): 26 to 29 s each on one H200.", "HSE06-D3(BJ) single point in our DFT code, with a search for lower electronic states, 2 runs (82 to 92 atoms): 15 to 19 s each on one H100.", "ωB97M-V single point in our DFT code, with a search for lower electronic states, 2 runs (82 to 92 atoms): 30 to 31 s each on one H100.", "search for a molecule's low forms with the learned potential OrbMol-v2, 4 runs (2 to 23 atoms): 8 to 59 s each on 8 vCPUs (AMD EPYC).", "r²SCAN+rVV10 relaxation of a molecule in our DFT code, with the learned potential OrbMol-v2 choosing the steps, 4 runs (2 to 23 atoms): 13 to 56 s each on 16 vCPUs (AMD EPYC).", "r²SCAN+rVV10 single point of a molecule in our DFT code, with a search for lower electronic states, 3 runs (2 to 12 atoms): 36 to 40 s each on 8 vCPUs (AMD EPYC).", "rev-vdW-DF2 single point of a molecule in our DFT code, with a search for lower electronic states, 3 runs (2 to 12 atoms): 21 to 24 s each on 8 vCPUs (AMD EPYC).", "RPBE single point of a molecule in our DFT code, with a search for lower electronic states, 3 runs (2 to 12 atoms): 9 to 14 s each on 8 vCPUs (AMD EPYC).", "HSE06-D3(BJ) single point of a molecule in our DFT code, with a search for lower electronic states, 3 runs (2 to 12 atoms): 17 to 32 s each on 8 vCPUs (AMD EPYC).", "a run of our DFT code that needed more memory (12 atoms): 41 s on 8 vCPUs (AMD EPYC).", "ωB97M-V single point of a molecule in our DFT code, with a search for lower electronic states (12 atoms): 16 s on one H200.", "ωB97M-V single point of a molecule in our DFT code, with a search for lower electronic states, 2 runs (2 to 3 atoms): 52 to 60 s each on 8 vCPUs (AMD EPYC).", "r²SCAN+rVV10 single point of a molecule in our DFT code, with a search for lower electronic states (23 atoms): 65 s on 16 vCPUs (Intel Xeon 6975P-C).", "rev-vdW-DF2 single point of a molecule in our DFT code, with a search for lower electronic states (23 atoms): 49 s on 16 vCPUs (Intel Xeon).", "RPBE single point of a molecule in our DFT code, with a search for lower electronic states (23 atoms): 46 s on 16 vCPUs (Intel Xeon).", "HSE06-D3(BJ) single point of a molecule in our DFT code, with a search for lower electronic states (23 atoms): 12 s on one H100.", "ωB97M-V single point of a molecule in our DFT code, with a search for lower electronic states (23 atoms): 20 s on one H100.", "r²SCAN+rVV10 single point of the bulk crystal in our DFT code, with a search for lower electronic states (3 atoms): 4 s on 16 vCPUs (AMD EPYC).", "rev-vdW-DF2 single point of the bulk crystal in our DFT code, with a search for lower electronic states (3 atoms): 4 s on 16 vCPUs (AMD EPYC).", "RPBE single point of the bulk crystal in our DFT code, with a search for lower electronic states (3 atoms): 4 s on 16 vCPUs (AMD EPYC).", "HSE06-D3(BJ) single point of the bulk crystal in our DFT code, with a search for lower electronic states (3 atoms): 69 s on 16 vCPUs (AMD EPYC).", "ωB97M-V single point of the bulk crystal in our DFT code, with a search for lower electronic states (3 atoms): 16 s on one H200."]}